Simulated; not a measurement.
{"formula": "MnAl2Br2Cl6", "space_group": "C2/m", "property": "magnetic ground state among collinear orders", "method": {"name": "r²SCAN+U+rVV10 (U = 1.7 eV on Mn)", "program": "dft", "known_error": "On oxides and halides with a U in our tests, it told rightly whether a magnet has a net moment or is an antiferromagnet in 158 of 184, missed measured ordered moments by 0.3 μB on average, and gave an order to 10 of 11 that really have none. Its competing phases and elements may have used any of our builds. Put on one zero, their energies agreed within 0.13 meV per atom in nine of ten, but about one magnetic run in fifty ended in another state."}, "notes": ["The moments are spins alone, and a site's is that within a sphere whose radius is about 0.4 of its atom's shortest bond.", "In our tests on five chlorides and bromides, the gap in r²SCAN with a U was up to 1.5 eV too narrow."], "caution": "Some of these results are doubtful; see the notes after them.", "structure": {"cell": {"a": 12.827, "b": 7.712, "c": 6.151, "beta": 93.64}, "sites": [["Mn", "2a", 0, 0, 0], ["Al", "4i", 0.1782, 0, 0.6394], ["Br", "4i", 0.1784, 0, 0.2626], ["Cl", "4i", 0.3352, 0, 0.7578], ["Cl", "8j", 0.0876, 0.2161, 0.7572]], "relaxed_in": "r²SCAN+U+rVV10 (U = 1.7 eV on Mn)", "starting_structure": "a calculated one from the Open Quantum Materials Database"}, "values": {"magnetic_order": "antiferromagnetic", "kind_of_order_is_decided_in_this_method": true, "net_moment_μB_per_formula_unit": 0.0, "site_moments_μB": {"Mn": [4.5, -4.5]}, "list_of_orders": [{"order": "the ground state's order (spins opposed in all of the Mn–Mn pairs at 6.15 Å and all at 7.48 Å)", "energy_meV_per_magnetic_atom": -0.6}, {"order": "spins opposed in all of the Mn–Mn pairs at 6.15 Å and half at 7.48 Å", "energy_meV_per_magnetic_atom": -0.4}, {"order": "spins opposed in none of the Mn–Mn pairs at 6.15 Å and all at 7.48 Å", "energy_meV_per_magnetic_atom": -0.4}, {"order": "spins opposed in all of the Mn–Mn pairs at 6.15 Å and none at 7.48 Å", "energy_meV_per_magnetic_atom": -0.2}, {"order": "parallel spins", "energy_meV_per_magnetic_atom": 0}]}, "ground_state": {"method": "r²SCAN+U+rVV10", "program": "dft", "energy_above_hull_meV_per_atom": 48}, "notes_on_the_results": {"notes": ["By their coarse meshes of k-points, the list's energies can be several meV off.", "The lowest orders that were compared lie within 1 meV per magnetic atom of each other, so in this method the crystal would order only below about 10 K, if at all, unless other pairs of spins couple more strongly.", "The crystal's relaxation moved far from the starting structure.", "Spins are opposed in all of the Mn–Mn pairs at 6.15 Å and in all at 7.48 Å. With its spins parallel, the net moment is 5.00 μB per formula unit, which counts the spin outside the spheres too.", "This is the lowest state found from ten collinear starts. The list's distances and energies, per Mn, are from rougher runs with fewer k-points, on the structure relaxed from parallel spins. With the full k-points, and relaxed only where that promised a gain, this state lies 0.6 meV per Mn below parallel spins. Relaxing this order promised next to no gain, so its structure is the one to which the parallel start relaxed. The list leaves out further states, from −0.2 up."]}}